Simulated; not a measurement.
{"material": "amorphous Lu₀.₉Si₀.₁O₁.₅₅ on 4H-SiC", "family": "amorphous insulators on GaN and silicon carbide", "design": {"channel": "4H-SiC", "host": "Lu", "guest": "Si", "share": 0.1, "nitrogen": 0}, "what": "one periodic stack of partly crystallised Lu₀.₉Si₀.₁O₁.₅₅ and 4H-SiC(0001), with two interfaces", "formula": "Lu34C120H24O71Si124", "method": "Quenched from the melt with the learned potential PET-MAD, and partly relaxed in r²SCAN with the channel's inner planes held. The barriers use this stack's line-up, HSE06 edges for the channel, and dielectric-dependent PBE0 edges for the vibrating glass. The channel is two mirrored halves, whose backs are capped with hydrogen and face each other across a gap.", "check_against_measurements": {"summary": "Barriers for holes were compared with 18 photoemission values from three groups, mostly of simple oxides on GaN. A change of insulator within one group's values was 0.63 eV off, against 1.03 eV for predicting no change, but among the metal oxides alone it was hardly better than predicting no change. Barriers for electrons failed the same check (1.6 eV off, no better than no change), and oxynitrides, the interface's own dipole and the other properties are unchecked.", "properties": {"barrier for holes": {"bar": "missed, with an error in a change of 0.63 eV, where 0.5 was allowed and predicting no change gives 1.03", "least_change_taken_as_resolved": "0.65 eV"}}, "failed": {"barrier for electrons": "an error in a change of 1.63 eV, against a bar of 0.50 and 1.60 for predicting no change"}}, "known_limit": "Against 12 measured cases on GaN and SiC, ten of this method's conduction edges were within about 0.8 eV, as often high as low. MgO's was about 3 eV too low, and that of an oxide of Al and Ti 1.5 eV too high. So a change in the barrier for electrons between insulators was no better than predicting none.", "caveats": ["By our own rule, a cell is partly crystallised if its cations' strongest Bragg peak is over half a perfect crystal's. Glassy ones have 0.15 to 0.4 of it, and some lie between.", "The hybrid's gaps of these glasses can miss those of real films by about 2 eV either way. Silica's is 9.9 eV against a measured 8.9 (Afanas'ev and Stesmans, 2000), and MgO's barriers on GaN are 2.3 eV for holes and 0.1 for electrons, against a measured 1.2 and 2.8 (Supardan and colleagues, 2019)."], "quench_ps": 13.8, "partly_crystallised": true, "strongest_bragg_peak_of_the_cations": 0.57, "barriers_ev": {"electrons": 0.186, "holes": 2.555}, "r2scan_gap_at_one_k_point_ev": 2.136, "largest_force_left_ev_angstrom": 0.066, "structure_from_learned_potential": {"lattice_angstrom": [[9.228, 5.328, 0.0], [-9.228, 5.328, 0.0], [0.0, 0.0, 45.264]], "sites_fractional": [["Si", 0.9981, 0.5016, 0.6065], ["Si", 0.1635, 0.8345, 0.6048], ["Si", 0.0004, 0.004, 0.6059], ["Si", 0.1637, 0.3346, 0.6075], ["Si", 0.3309, 0.669, 0.6027], ["Si", 0.3307, 0.1708, 0.6058], ["Si", 0.4975, 0.5049, 0.6034], ["Si", 0.6626, 0.836, 0.6023], ["Si", 0.4969, 0.0027, 0.6058], ["Si", 0.6625, 0.3327, 0.6062], ["Si", 0.8313, 0.6748, 0.6058], ["Si", 0.8293, 0.1721, 0.6045], ["C", 0.1636, 0.6672, 0.5915], ["C", 0.3304, 0.0029, 0.5918], ["C", 0.1649, 0.1704, 0.5918], ["C", 0.3292, 0.5005, 0.591], ["C", 0.4966, 0.8361, 0.5902], ["C", 0.4983, 0.3371, 0.592], ["C", 0.6646, 0.6695, 0.5903], ["C", 0.8319, 0.0031, 0.592], ["C", 0.6623, 0.1686, 0.5907], ["C", 0.8313, 0.5035, 0.5931], ["C", 0.9983, 0.8366, 0.5913], ["C", 0.9999, 0.337, 0.5919], ["Si", 0.1657, 0.6663, 0.5496], ["Si", 0.3328, 0.0008, 0.55], ["Si", 0.1662, 0.1673, 0.5501], ["Si", 0.332, 0.4993, 0.5494], ["Si", 0.4994, 0.8341, 0.549], ["Si", 0.4997, 0.3337, 0.5499], ["Si", 0.6666, 0.6668, 0.549], ["Si", 0.8335, 0.0007, 0.5498], ["Si", 0.6658, 0.1672, 0.5497], ["Si", 0.8331, 0.5004, 0.5505], ["Si", 0.9998, 0.834, 0.5498], ["Si", 0.0003, 0.3342, 0.5501], ["C", 0.1667, 0.5, 0.536], ["C", 0.3333, 0.8333, 0.536], ["C", 0.1667, 1.0, 0.536], ["C", 0.3333, 0.3333, 0.536], ["C", 0.5, 0.6667, 0.536], ["C", 0.5, 0.1667, 0.536], ["C", 0.6667, 0.5, 0.536], ["C", 0.8333, 0.8333, 0.536], ["C", 0.6667, 1.0, 0.536], ["C", 0.8333, 0.3333, 0.536], ["C", 0.0, 0.6667, 0.536], ["C", 0.0, 0.1667, 0.536], ["Si", 0.1667, 0.5, 0.4942], ["Si", 0.3333, 0.8333, 0.4942], ["Si", 0.1667, 1.0, 0.4942], ["Si", 0.3333, 0.3333, 0.4942], ["Si", 0.5, 0.6667, 0.4942], ["Si", 0.5, 0.1667, 0.4942], ["Si", 0.6667, 0.5, 0.4942], ["Si", 0.8333, 0.8333, 0.4942], ["Si", 0.6667, 1.0, 0.4942], ["Si", 0.8333, 0.3333, 0.4942], ["Si", 0.0, 0.6667, 0.4942], ["Si", 0.0, 0.1667, 0.4942], ["C", 0.1667, 0.6667, 0.4802], ["C", 0.3333, 0.0, 0.4802], ["C", 0.1667, 0.1667, 0.4802], ["C", 0.3333, 0.5, 0.4802], ["C", 0.5, 0.8333, 0.4802], ["C", 0.5, 0.3333, 0.4802], ["C", 0.6667, 0.6667, 0.4802], ["C", 0.8333, 0.0, 0.4802], ["C", 0.6667, 0.1667, 0.4802], ["C", 0.8333, 0.5, 0.4802], ["C", 0.0, 0.8333, 0.4802], ["C", 0.0, 0.3333, 0.4802], ["Si", 0.1667, 0.6667, 0.4385], ["Si", 0.3333, 0.0, 0.4385], ["Si", 0.1667, 0.1667, 0.4385], ["Si", 0.3333, 0.5, 0.4385], ["Si", 0.5, 0.8333, 0.4385], ["Si", 0.5, 0.3333, 0.4385], ["Si", 0.6667, 0.6667, 0.4385], ["Si", 0.8333, 0.0, 0.4385], ["Si", 0.6667, 0.1667, 0.4385], ["Si", 0.8333, 0.5, 0.4385], ["Si", 0.0, 0.8333, 0.4385], ["Si", 0.0, 0.3333, 0.4385], ["C", 1.0, 0.5, 0.4248], ["C", 0.1667, 0.8333, 0.4248], ["C", 0.0, 0.0, 0.4248], ["C", 0.1667, 0.3333, 0.4248], ["C", 0.3333, 0.6667, 0.4248], ["C", 0.3333, 0.1667, 0.4248], ["C", 0.5, 0.5, 0.4248], ["C", 0.6667, 0.8333, 0.4248], ["C", 0.5, 1.0, 0.4248], ["C", 0.6667, 0.3333, 0.4248], ["C", 0.8333, 0.6667, 0.4248], ["C", 0.8333, 0.1667, 0.4248], ["Si", 1.0, 0.5, 0.3829], ["Si", 0.1667, 0.8333, 0.3829], ["Si", 0.0, 0.0, 0.3829], ["Si", 0.1667, 0.3333, 0.3829], ["Si", 0.3333, 0.6667, 0.3829], ["Si", 0.3333, 0.1667, 0.3829], ["Si", 0.5, 0.5, 0.3829], ["Si", 0.6667, 0.8333, 0.3829], ["Si", 0.5, 1.0, 0.3829], ["Si", 0.6667, 0.3333, 0.3829], ["Si", 0.8333, 0.6667, 0.3829], ["Si", 0.8333, 0.1667, 0.3829], ["C", 0.1667, 0.6667, 0.369], ["C", 0.3333, 0.0, 0.369], ["C", 0.1667, 0.1667, 0.369], ["C", 0.3333, 0.5, 0.369], ["C", 0.5, 0.8333, 0.369], ["C", 0.5, 0.3333, 0.369], ["C", 0.6667, 0.6667, 0.369], ["C", 0.8333, 0.0, 0.369], ["C", 0.6667, 0.1667, 0.369], ["C", 0.8333, 0.5, 0.369], ["C", 0.0, 0.8333, 0.369], ["C", 0.0, 0.3333, 0.369], ["H", 0.1667, 0.6667, 0.3454], ["H", 0.3333, 0.0, 0.3454], ["H", 0.1667, 0.1667, 0.3454], ["H", 0.3333, 0.5, 0.3454], ["H", 0.5, 0.8333, 0.3454], ["H", 0.5, 0.3333, 0.3454], ["H", 0.6667, 0.6667, 0.3454], ["H", 0.8333, 0.0, 0.3454], ["H", 0.6667, 0.1667, 0.3454], ["H", 0.8333, 0.5, 0.3454], ["H", 0.0, 0.8333, 0.3454], ["H", 0.0, 0.3333, 0.3454], ["Si", 0.9962, 0.4982, 0.9996], ["Si", 0.1617, 0.8299, 0.9995], ["Si", 0.9992, 0.0018, 0.9996], ["Si", 0.1679, 0.3367, 0.0001], ["Si", 0.3321, 0.6651, 0.0005], ["Si", 0.3321, 0.1661, 0.9986], ["Si", 0.5006, 0.5036, 0.9984], ["Si", 0.6695, 0.8326, 0.0002], ["Si", 0.4985, 0.9952, 0.9994], ["Si", 0.6683, 0.3267, 0.9984], ["Si", 0.826, 0.6571, 0.0007], ["Si", 0.837, 0.1664, 0.9994], ["C", 0.165, 0.6659, 0.0136], ["C", 0.3314, 0.9985, 0.0125], ["C", 0.1674, 0.1675, 0.0132], ["C", 0.3346, 0.5004, 0.0141], ["C", 0.4997, 0.8314, 0.0138], ["C", 0.5008, 0.3333, 0.0117], ["C", 0.6642, 0.6644, 0.0145], ["C", 0.8346, 0.0, 0.0141], ["C", 0.6658, 0.1616, 0.0134], ["C", 0.8299, 0.4936, 0.0143], ["C", 0.9963, 0.8313, 0.0132], ["C", 0.0008, 0.334, 0.014], ["Si", 0.1662, 0.6665, 0.0555], ["Si", 0.3331, 0.9999, 0.0551], ["Si", 0.1669, 0.1669, 0.0553], ["Si", 0.3339, 0.5002, 0.0556], ["Si", 0.5001, 0.8332, 0.0555], ["Si", 0.5004, 0.3337, 0.0546], ["Si", 0.6658, 0.666, 0.0557], ["Si", 0.8337, 0.0001, 0.0556], ["Si", 0.6666, 0.1659, 0.0552], ["Si", 0.8324, 0.4983, 0.0556], ["Si", 0.9992, 0.8331, 0.0552], ["Si", 0.0, 0.3335, 0.0555], ["C", 0.1667, 0.5, 0.0694], ["C", 0.3333, 0.8333, 0.0694], ["C", 0.1667, 1.0, 0.0694], ["C", 0.3333, 0.3333, 0.0694], ["C", 0.5, 0.6667, 0.0694], ["C", 0.5, 0.1667, 0.0694], ["C", 0.6667, 0.5, 0.0694], ["C", 0.8333, 0.8333, 0.0694], ["C", 0.6667, 1.0, 0.0694], ["C", 0.8333, 0.3333, 0.0694], ["C", 0.0, 0.6667, 0.0694], ["C", 0.0, 0.1667, 0.0694], ["Si", 0.1667, 0.5, 0.1113], ["Si", 0.3333, 0.8333, 0.1113], ["Si", 0.1667, 1.0, 0.1113], ["Si", 0.3333, 0.3333, 0.1113], ["Si", 0.5, 0.6667, 0.1113], ["Si", 0.5, 0.1667, 0.1113], ["Si", 0.6667, 0.5, 0.1113], ["Si", 0.8333, 0.8333, 0.1113], ["Si", 0.6667, 1.0, 0.1113], ["Si", 0.8333, 0.3333, 0.1113], ["Si", 0.0, 0.6667, 0.1113], ["Si", 0.0, 0.1667, 0.1113], ["C", 0.1667, 0.6667, 0.1252], ["C", 0.3333, 0.0, 0.1252], ["C", 0.1667, 0.1667, 0.1252], ["C", 0.3333, 0.5, 0.1252], ["C", 0.5, 0.8333, 0.1252], ["C", 0.5, 0.3333, 0.1252], ["C", 0.6667, 0.6667, 0.1252], ["C", 0.8333, 0.0, 0.1252], ["C", 0.6667, 0.1667, 0.1252], ["C", 0.8333, 0.5, 0.1252], ["C", 0.0, 0.8333, 0.1252], ["C", 0.0, 0.3333, 0.1252], ["Si", 0.1667, 0.6667, 0.1669], ["Si", 0.3333, 0.0, 0.1669], ["Si", 0.1667, 0.1667, 0.1669], ["Si", 0.3333, 0.5, 0.1669], ["Si", 0.5, 0.8333, 0.1669], ["Si", 0.5, 0.3333, 0.1669], ["Si", 0.6667, 0.6667, 0.1669], ["Si", 0.8333, 0.0, 0.1669], ["Si", 0.6667, 0.1667, 0.1669], ["Si", 0.8333, 0.5, 0.1669], ["Si", 0.0, 0.8333, 0.1669], ["Si", 0.0, 0.3333, 0.1669], ["C", 1.0, 0.5, 0.1807], ["C", 0.1667, 0.8333, 0.1807], ["C", 0.0, 0.0, 0.1807], ["C", 0.1667, 0.3333, 0.1807], ["C", 0.3333, 0.6667, 0.1807], ["C", 0.3333, 0.1667, 0.1807], ["C", 0.5, 0.5, 0.1807], ["C", 0.6667, 0.8333, 0.1807], ["C", 0.5, 1.0, 0.1807], ["C", 0.6667, 0.3333, 0.1807], ["C", 0.8333, 0.6667, 0.1807], ["C", 0.8333, 0.1667, 0.1807], ["Si", 1.0, 0.5, 0.2225], ["Si", 0.1667, 0.8333, 0.2225], ["Si", 0.0, 0.0, 0.2225], ["Si", 0.1667, 0.3333, 0.2225], ["Si", 0.3333, 0.6667, 0.2225], ["Si", 0.3333, 0.1667, 0.2225], ["Si", 0.5, 0.5, 0.2225], ["Si", 0.6667, 0.8333, 0.2225], ["Si", 0.5, 1.0, 0.2225], ["Si", 0.6667, 0.3333, 0.2225], ["Si", 0.8333, 0.6667, 0.2225], ["Si", 0.8333, 0.1667, 0.2225], ["C", 0.1667, 0.6667, 0.2364], ["C", 0.3333, 0.0, 0.2364], ["C", 0.1667, 0.1667, 0.2364], ["C", 0.3333, 0.5, 0.2364], ["C", 0.5, 0.8333, 0.2364], ["C", 0.5, 0.3333, 0.2364], ["C", 0.6667, 0.6667, 0.2364], ["C", 0.8333, 0.0, 0.2364], ["C", 0.6667, 0.1667, 0.2364], ["C", 0.8333, 0.5, 0.2364], ["C", 0.0, 0.8333, 0.2364], ["C", 0.0, 0.3333, 0.2364], ["H", 0.1667, 0.6667, 0.2601], ["H", 0.3333, 0.0, 0.2601], ["H", 0.1667, 0.1667, 0.2601], ["H", 0.3333, 0.5, 0.2601], ["H", 0.5, 0.8333, 0.2601], ["H", 0.5, 0.3333, 0.2601], ["H", 0.6667, 0.6667, 0.2601], ["H", 0.8333, 0.0, 0.2601], ["H", 0.6667, 0.1667, 0.2601], ["H", 0.8333, 0.5, 0.2601], ["H", 0.0, 0.8333, 0.2601], ["H", 0.0, 0.3333, 0.2601], ["O", 0.3303, 0.1601, 0.7027], ["Lu", 0.2379, 0.6747, 0.8647], ["O", 0.4984, 0.9998, 0.6411], ["Lu", 0.9846, 0.2988, 0.6744], ["O", 0.7515, 0.832, 0.7206], ["Lu", 0.3996, 0.3468, 0.6777], ["O", 0.8566, 0.1938, 0.8169], ["O", 0.7664, 0.1898, 0.8725], ["O", 0.6634, 0.3057, 0.9622], ["O", 0.0584, 0.9243, 0.8104], ["O", 0.3445, 0.4279, 0.7175], ["O", 0.8026, 0.0672, 0.6877], ["Lu", 0.8532, 0.5958, 0.8719], ["O", 0.3583, 0.0358, 0.7797], ["O", 0.1592, 0.8238, 0.6406], ["O", 0.3478, 0.7304, 0.8088], ["Lu", 0.6783, 0.1094, 0.9347], ["Lu", 0.1891, 0.9953, 0.6714], ["O", 0.2852, 0.7292, 0.91], ["O", 0.8134, 0.3415, 0.6922], ["O", 0.4913, 0.9832, 0.9626], ["Si", 0.726, 0.1041, 0.8414], ["O", 0.581, 0.1395, 0.7214], ["O", 0.0953, 0.7554, 0.7612], ["O", 0.8487, 0.3664, 0.7568], ["Si", 0.9006, 0.7928, 0.821], ["O", 0.1434, 0.9745, 0.9099], ["O", 0.0447, 0.1345, 0.8513], ["Lu", 0.0183, 0.3167, 0.866], ["O", 0.8593, 0.6233, 0.8199], ["O", 0.1516, 0.5066, 0.7021], ["O", 0.6152, 0.4706, 0.6951], ["O", 0.6558, 0.3272, 0.6422], ["Si", 0.189, 0.4085, 0.7259], ["Lu", 0.5715, 0.6209, 0.7265], ["O", 0.8142, 0.6403, 0.9655], ["O", 0.3298, 0.1692, 0.9614], ["O", 0.1751, 0.349, 0.9639], ["Si", 0.493, 0.677, 0.6534], ["O", 0.0835, 0.3203, 0.9083], ["Lu", 0.303, 0.4995, 0.7993], ["Lu", 0.2208, 0.8406, 0.801], ["O", 0.8223, 0.6893, 0.6416], ["O", 0.3509, 0.3057, 0.9058], ["O", 0.8136, 0.7163, 0.9048], ["O", 0.0024, 0.5075, 0.6432], ["Lu", 0.3771, 0.2257, 0.8017], ["O", 0.2094, 0.2671, 0.7912], ["Lu", 0.5087, 0.7147, 0.935], ["Lu", 0.5795, 0.828, 0.7977], ["Lu", 0.7145, 0.8255, 0.8808], ["O", 0.5784, 0.3276, 0.7759], ["O", 0.3534, 0.174, 0.8475], ["Lu", 0.4136, 0.4342, 0.8671], ["O", 0.5123, 0.6309, 0.7724], ["O", 0.014, 0.5273, 0.8734], ["O", 0.5022, 0.1333, 0.912], ["Lu", 0.6471, 0.1339, 0.6738], ["O", 0.1838, 0.4826, 0.7572], ["O", 0.5102, 0.6415, 0.8868], ["O", 0.005, 0.0099, 0.963], ["O", 0.1649, 0.3382, 0.6436], ["Lu", 0.1415, 0.0032, 0.8631], ["O", 0.5033, 0.689, 0.6876], ["O", 0.1515, 0.8283, 0.9629], ["O", 0.4907, 0.5287, 0.6404], ["O", 0.3469, 0.6732, 0.6401], ["Lu", 0.0338, 0.5559, 0.7407], ["O", 0.8256, 0.1841, 0.6398], ["Lu", 0.0061, 0.106, 0.8033], ["O", 0.6694, 0.0055, 0.769], ["O", 0.8446, 0.168, 0.9638], ["Lu", 0.3637, 0.0263, 0.7315], ["Lu", 0.1448, 0.5075, 0.9364], ["O", 0.5933, 0.1239, 0.8279], ["Lu", 0.3141, 0.9328, 0.9303], ["O", 0.899, 0.8227, 0.8558], ["Lu", 0.9538, 0.8138, 0.941], ["Lu", 0.8342, 0.0574, 0.7344], ["Lu", 0.9397, 0.8179, 0.7397], ["Lu", 0.1794, 0.6858, 0.6743], ["O", 0.2803, 0.8796, 0.697], ["O", 0.233, 0.4728, 0.847], ["O", 0.1971, 0.8369, 0.849], ["Lu", 0.8275, 0.8881, 0.6739], ["O", 0.9824, 0.6355, 0.701], ["O", 0.0493, 0.251, 0.7184], ["O", 0.673, 0.8299, 0.9647], ["O", 0.7483, 0.5963, 0.7478], ["O", 0.962, 0.0068, 0.7608], ["Lu", 0.5127, 0.3407, 0.9381], ["Lu", 0.66, 0.5517, 0.7918], ["O", 0.004, 0.0031, 0.6418], ["O", 0.3298, 0.181, 0.6418], ["Lu", 0.8145, 0.5172, 0.6683], ["O", 0.676, 0.9334, 0.8412], ["O", 0.6452, 0.9217, 0.9112], ["Lu", 0.6898, 0.2022, 0.7841], ["O", 0.9946, 0.501, 0.9638], ["O", 0.3294, 0.6583, 0.9641], ["O", 0.6339, 0.4281, 0.872], ["O", 0.4998, 0.5108, 0.9615], ["Lu", 0.6843, 0.3701, 0.7296], ["O", 0.4683, 0.4542, 0.819], ["Lu", 0.5458, 0.2071, 0.8689], ["O", 0.7705, 0.7944, 0.8027], ["O", 0.0087, 0.9209, 0.6985], ["O", 0.6401, 0.8154, 0.6391], ["Lu", 0.1558, 0.1895, 0.9325]]}, "structure_after_r2scan": {"lattice_angstrom": [[9.228, 5.328, 0.0], [-9.228, 5.328, 0.0], [0.0, 0.0, 45.264]], "sites_fractional": [["Si", 0.0012, 0.4987, 0.6064], ["Si", 0.1653, 0.8307, 0.6053], ["Si", 0.0044, 0.003, 0.6058], ["Si", 0.1646, 0.3323, 0.6067], ["Si", 0.3345, 0.6678, 0.6034], ["Si", 0.3309, 0.1687, 0.6049], ["Si", 0.4986, 0.5034, 0.6034], ["Si", 0.6652, 0.8347, 0.603], ["Si", 0.4986, 0.0021, 0.6067], ["Si", 0.6609, 0.3324, 0.6067], ["Si", 0.8334, 0.672, 0.6061], ["Si", 0.8299, 0.1696, 0.6052], ["C", 0.1666, 0.6652, 0.5917], ["C", 0.3315, 0.0004, 0.5922], ["C", 0.1662, 0.1688, 0.5912], ["C", 0.3311, 0.4998, 0.5911], ["C", 0.4992, 0.8358, 0.591], ["C", 0.4985, 0.336, 0.5917], ["C", 0.6667, 0.6683, 0.5908], ["C", 0.8338, 0.0017, 0.5925], ["C", 0.6633, 0.1682, 0.5916], ["C", 0.8328, 0.5013, 0.5937], ["C", 0.0003, 0.8341, 0.5917], ["C", 0.9993, 0.3338, 0.5918], ["Si", 0.1665, 0.666, 0.5497], ["Si", 0.3329, 0.0001, 0.5502], ["Si", 0.1663, 0.1669, 0.5499], ["Si", 0.3323, 0.4992, 0.5495], ["Si", 0.4998, 0.8342, 0.5494], ["Si", 0.4998, 0.3337, 0.5498], ["Si", 0.667, 0.6667, 0.5493], ["Si", 0.8337, 0.0004, 0.55], ["Si", 0.6658, 0.1671, 0.5501], ["Si", 0.8333, 0.4999, 0.5507], ["Si", 0.0002, 0.8335, 0.55], ["Si", 1.0, 0.3335, 0.5501], ["C", 0.1667, 0.5, 0.536], ["C", 0.3333, 0.8333, 0.536], ["C", 0.1667, 1.0, 0.536], ["C", 0.3333, 0.3333, 0.536], ["C", 0.5, 0.6667, 0.536], ["C", 0.5, 0.1667, 0.536], ["C", 0.6667, 0.5, 0.536], ["C", 0.8333, 0.8333, 0.536], ["C", 0.6667, 1.0, 0.536], ["C", 0.8333, 0.3333, 0.536], ["C", 0.0, 0.6667, 0.536], ["C", 0.0, 0.1667, 0.536], ["Si", 0.1667, 0.5, 0.4942], ["Si", 0.3333, 0.8333, 0.4942], ["Si", 0.1667, 1.0, 0.4942], ["Si", 0.3333, 0.3333, 0.4942], ["Si", 0.5, 0.6667, 0.4942], ["Si", 0.5, 0.1667, 0.4942], ["Si", 0.6667, 0.5, 0.4942], ["Si", 0.8333, 0.8333, 0.4942], ["Si", 0.6667, 1.0, 0.4942], ["Si", 0.8333, 0.3333, 0.4942], ["Si", 0.0, 0.6667, 0.4942], ["Si", 0.0, 0.1667, 0.4942], ["C", 0.1667, 0.6667, 0.4802], ["C", 0.3333, 0.0, 0.4802], ["C", 0.1667, 0.1667, 0.4802], ["C", 0.3333, 0.5, 0.4802], ["C", 0.5, 0.8333, 0.4802], ["C", 0.5, 0.3333, 0.4802], ["C", 0.6667, 0.6667, 0.4802], ["C", 0.8333, 0.0, 0.4802], ["C", 0.6667, 0.1667, 0.4802], ["C", 0.8333, 0.5, 0.4802], ["C", 0.0, 0.8333, 0.4802], ["C", 0.0, 0.3333, 0.4802], ["Si", 0.1667, 0.6667, 0.4385], ["Si", 0.3333, 0.0, 0.4385], ["Si", 0.1667, 0.1667, 0.4385], ["Si", 0.3333, 0.5, 0.4385], ["Si", 0.5, 0.8333, 0.4385], ["Si", 0.5, 0.3333, 0.4385], ["Si", 0.6667, 0.6667, 0.4385], ["Si", 0.8333, 0.0, 0.4385], ["Si", 0.6667, 0.1667, 0.4385], ["Si", 0.8333, 0.5, 0.4385], ["Si", 0.0, 0.8333, 0.4385], ["Si", 0.0, 0.3333, 0.4385], ["C", 1.0, 0.5, 0.4248], ["C", 0.1667, 0.8333, 0.4248], ["C", 0.0, 0.0, 0.4248], ["C", 0.1667, 0.3333, 0.4248], ["C", 0.3333, 0.6667, 0.4248], ["C", 0.3333, 0.1667, 0.4248], ["C", 0.5, 0.5, 0.4248], ["C", 0.6667, 0.8333, 0.4248], ["C", 0.5, 1.0, 0.4248], ["C", 0.6667, 0.3333, 0.4248], ["C", 0.8333, 0.6667, 0.4248], ["C", 0.8333, 0.1667, 0.4248], ["Si", 1.0, 0.5, 0.3829], ["Si", 0.1667, 0.8333, 0.3829], ["Si", 0.0, 0.0, 0.3829], ["Si", 0.1667, 0.3333, 0.3829], ["Si", 0.3333, 0.6667, 0.3829], ["Si", 0.3333, 0.1667, 0.3829], ["Si", 0.5, 0.5, 0.3829], ["Si", 0.6667, 0.8333, 0.3829], ["Si", 0.5, 1.0, 0.3829], ["Si", 0.6667, 0.3333, 0.3829], ["Si", 0.8333, 0.6667, 0.3829], ["Si", 0.8333, 0.1667, 0.3829], ["C", 0.1667, 0.6667, 0.369], ["C", 0.3333, 0.0, 0.369], ["C", 0.1667, 0.1667, 0.369], ["C", 0.3333, 0.5, 0.369], ["C", 0.5, 0.8333, 0.369], ["C", 0.5, 0.3333, 0.369], ["C", 0.6667, 0.6667, 0.369], ["C", 0.8333, 0.0, 0.369], ["C", 0.6667, 0.1667, 0.369], ["C", 0.8333, 0.5, 0.369], ["C", 0.0, 0.8333, 0.369], ["C", 0.0, 0.3333, 0.369], ["H", 0.1667, 0.6667, 0.3454], ["H", 0.3333, 0.0, 0.3454], ["H", 0.1667, 0.1667, 0.3454], ["H", 0.3333, 0.5, 0.3454], ["H", 0.5, 0.8333, 0.3454], ["H", 0.5, 0.3333, 0.3454], ["H", 0.6667, 0.6667, 0.3454], ["H", 0.8333, 0.0, 0.3454], ["H", 0.6667, 0.1667, 0.3454], ["H", 0.8333, 0.5, 0.3454], ["H", 0.0, 0.8333, 0.3454], ["H", 0.0, 0.3333, 0.3454], ["Si", 0.9992, 0.4995, 0.9994], ["Si", 0.1657, 0.8299, 0.0001], ["Si", 0.0, 0.9987, 0.9994], ["Si", 0.1689, 0.3342, 0.0003], ["Si", 0.3329, 0.6629, 0.0005], ["Si", 0.3366, 0.168, 0.9993], ["Si", 0.5019, 0.5025, 0.9993], ["Si", 0.6662, 0.8352, 0.0007], ["Si", 0.4984, 0.9952, 0.0008], ["Si", 0.6708, 0.3279, 0.9995], ["Si", 0.8276, 0.6597, 0.0011], ["Si", 0.8395, 0.1685, 0.9999], ["C", 0.1672, 0.6654, 0.0137], ["C", 0.3328, 0.9995, 0.0132], ["C", 0.168, 0.1656, 0.013], ["C", 0.3352, 0.4985, 0.0141], ["C", 0.4979, 0.8303, 0.0146], ["C", 0.5034, 0.3345, 0.0127], ["C", 0.665, 0.6673, 0.0142], ["C", 0.8356, 0.9998, 0.0138], ["C", 0.6676, 0.1618, 0.0139], ["C", 0.833, 0.4962, 0.0142], ["C", 0.9989, 0.8309, 0.0134], ["C", 0.003, 0.3351, 0.014], ["Si", 0.1666, 0.6663, 0.0554], ["Si", 0.3331, 1.0, 0.0553], ["Si", 0.1668, 0.1663, 0.0552], ["Si", 0.3339, 0.4998, 0.0556], ["Si", 0.4994, 0.8326, 0.0558], ["Si", 0.5007, 0.3339, 0.055], ["Si", 0.6658, 0.6666, 0.0556], ["Si", 0.8338, 0.9999, 0.0554], ["Si", 0.6669, 0.1657, 0.0554], ["Si", 0.8333, 0.4988, 0.0555], ["Si", 0.9997, 0.833, 0.0553], ["Si", 0.0004, 0.3338, 0.0554], ["C", 0.1667, 0.5, 0.0694], ["C", 0.3333, 0.8333, 0.0694], ["C", 0.1667, 1.0, 0.0694], ["C", 0.3333, 0.3333, 0.0694], ["C", 0.5, 0.6667, 0.0694], ["C", 0.5, 0.1667, 0.0694], ["C", 0.6667, 0.5, 0.0694], ["C", 0.8333, 0.8333, 0.0694], ["C", 0.6667, 1.0, 0.0694], ["C", 0.8333, 0.3333, 0.0694], ["C", 0.0, 0.6667, 0.0694], ["C", 0.0, 0.1667, 0.0694], ["Si", 0.1667, 0.5, 0.1113], ["Si", 0.3333, 0.8333, 0.1113], ["Si", 0.1667, 1.0, 0.1113], ["Si", 0.3333, 0.3333, 0.1113], ["Si", 0.5, 0.6667, 0.1113], ["Si", 0.5, 0.1667, 0.1113], ["Si", 0.6667, 0.5, 0.1113], ["Si", 0.8333, 0.8333, 0.1113], ["Si", 0.6667, 1.0, 0.1113], ["Si", 0.8333, 0.3333, 0.1113], ["Si", 0.0, 0.6667, 0.1113], ["Si", 0.0, 0.1667, 0.1113], ["C", 0.1667, 0.6667, 0.1252], ["C", 0.3333, 0.0, 0.1252], ["C", 0.1667, 0.1667, 0.1252], ["C", 0.3333, 0.5, 0.1252], ["C", 0.5, 0.8333, 0.1252], ["C", 0.5, 0.3333, 0.1252], ["C", 0.6667, 0.6667, 0.1252], ["C", 0.8333, 0.0, 0.1252], ["C", 0.6667, 0.1667, 0.1252], ["C", 0.8333, 0.5, 0.1252], ["C", 0.0, 0.8333, 0.1252], ["C", 0.0, 0.3333, 0.1252], ["Si", 0.1667, 0.6667, 0.1669], ["Si", 0.3333, 0.0, 0.1669], ["Si", 0.1667, 0.1667, 0.1669], ["Si", 0.3333, 0.5, 0.1669], ["Si", 0.5, 0.8333, 0.1669], ["Si", 0.5, 0.3333, 0.1669], ["Si", 0.6667, 0.6667, 0.1669], ["Si", 0.8333, 0.0, 0.1669], ["Si", 0.6667, 0.1667, 0.1669], ["Si", 0.8333, 0.5, 0.1669], ["Si", 0.0, 0.8333, 0.1669], ["Si", 0.0, 0.3333, 0.1669], ["C", 1.0, 0.5, 0.1807], ["C", 0.1667, 0.8333, 0.1807], ["C", 0.0, 0.0, 0.1807], ["C", 0.1667, 0.3333, 0.1807], ["C", 0.3333, 0.6667, 0.1807], ["C", 0.3333, 0.1667, 0.1807], ["C", 0.5, 0.5, 0.1807], ["C", 0.6667, 0.8333, 0.1807], ["C", 0.5, 1.0, 0.1807], ["C", 0.6667, 0.3333, 0.1807], ["C", 0.8333, 0.6667, 0.1807], ["C", 0.8333, 0.1667, 0.1807], ["Si", 1.0, 0.5, 0.2225], ["Si", 0.1667, 0.8333, 0.2225], ["Si", 0.0, 0.0, 0.2225], ["Si", 0.1667, 0.3333, 0.2225], ["Si", 0.3333, 0.6667, 0.2225], ["Si", 0.3333, 0.1667, 0.2225], ["Si", 0.5, 0.5, 0.2225], ["Si", 0.6667, 0.8333, 0.2225], ["Si", 0.5, 1.0, 0.2225], ["Si", 0.6667, 0.3333, 0.2225], ["Si", 0.8333, 0.6667, 0.2225], ["Si", 0.8333, 0.1667, 0.2225], ["C", 0.1667, 0.6667, 0.2364], ["C", 0.3333, 0.0, 0.2364], ["C", 0.1667, 0.1667, 0.2364], ["C", 0.3333, 0.5, 0.2364], ["C", 0.5, 0.8333, 0.2364], ["C", 0.5, 0.3333, 0.2364], ["C", 0.6667, 0.6667, 0.2364], ["C", 0.8333, 0.0, 0.2364], ["C", 0.6667, 0.1667, 0.2364], ["C", 0.8333, 0.5, 0.2364], ["C", 0.0, 0.8333, 0.2364], ["C", 0.0, 0.3333, 0.2364], ["H", 0.1667, 0.6667, 0.2601], ["H", 0.3333, 0.0, 0.2601], ["H", 0.1667, 0.1667, 0.2601], ["H", 0.3333, 0.5, 0.2601], ["H", 0.5, 0.8333, 0.2601], ["H", 0.5, 0.3333, 0.2601], ["H", 0.6667, 0.6667, 0.2601], ["H", 0.8333, 0.0, 0.2601], ["H", 0.6667, 0.1667, 0.2601], ["H", 0.8333, 0.5, 0.2601], ["H", 0.0, 0.8333, 0.2601], ["H", 0.0, 0.3333, 0.2601], ["O", 0.3849, 0.1559, 0.7004], ["Lu", 0.2772, 0.6542, 0.8655], ["O", 0.5001, 0.0008, 0.6424], ["Lu", 0.9944, 0.2808, 0.6738], ["O", 0.7811, 0.8064, 0.7186], ["Lu", 0.4482, 0.3405, 0.6742], ["O", 0.8874, 0.1634, 0.8128], ["O", 0.8011, 0.177, 0.8679], ["O", 0.6696, 0.3111, 0.9637], ["O", 0.0914, 0.8974, 0.8114], ["O", 0.3692, 0.412, 0.7133], ["O", 0.819, 0.0484, 0.6881], ["Lu", 0.8812, 0.5676, 0.873], ["O", 0.3987, 0.0144, 0.7804], ["O", 0.1646, 0.8142, 0.6413], ["O", 0.381, 0.7065, 0.8087], ["Lu", 0.6816, 0.0485, 0.9377], ["Lu", 0.2176, 0.9929, 0.6705], ["O", 0.3227, 0.7164, 0.9106], ["O", 0.8158, 0.3204, 0.691], ["O", 0.4899, 0.981, 0.9643], ["Si", 0.7579, 0.0854, 0.8373], ["O", 0.605, 0.1158, 0.7276], ["O", 0.1256, 0.7314, 0.7619], ["O", 0.8674, 0.345, 0.7566], ["Si", 0.9334, 0.7658, 0.822], ["O", 0.1626, 0.9612, 0.9103], ["O", 0.0765, 0.1124, 0.8509], ["Lu", 0.0461, 0.293, 0.8656], ["O", 0.8894, 0.5951, 0.8209], ["O", 0.1663, 0.4894, 0.7014], ["O", 0.6482, 0.4732, 0.6964], ["O", 0.6463, 0.3346, 0.643], ["Si", 0.2148, 0.3916, 0.723], ["Lu", 0.5942, 0.6062, 0.7259], ["O", 0.8138, 0.6486, 0.9658], ["O", 0.3458, 0.179, 0.9624], ["O", 0.1771, 0.3399, 0.964], ["Si", 0.501, 0.6739, 0.6548], ["O", 0.0991, 0.2992, 0.9085], ["Lu", 0.3322, 0.4749, 0.7984], ["Lu", 0.2562, 0.8174, 0.8014], ["O", 0.8285, 0.6826, 0.6426], ["O", 0.3669, 0.2872, 0.9062], ["O", 0.8312, 0.6824, 0.9047], ["O", 0.0098, 0.5017, 0.6433], ["Lu", 0.408, 0.2036, 0.8028], ["O", 0.2398, 0.2413, 0.7916], ["Lu", 0.5097, 0.6898, 0.9341], ["Lu", 0.613, 0.8037, 0.7972], ["Lu", 0.7308, 0.7863, 0.8784], ["O", 0.5983, 0.3076, 0.7746], ["O", 0.3867, 0.1563, 0.8488], ["Lu", 0.4337, 0.4019, 0.8665], ["O", 0.5413, 0.605, 0.7726], ["O", 0.0527, 0.5128, 0.8782], ["O", 0.5257, 0.0869, 0.9097], ["Lu", 0.6563, 0.1044, 0.6764], ["O", 0.2145, 0.4602, 0.7555], ["O", 0.5191, 0.6119, 0.8857], ["O", 0.0077, 0.9989, 0.9625], ["O", 0.1635, 0.3338, 0.6425], ["Lu", 0.1728, 0.9827, 0.8636], ["O", 0.515, 0.686, 0.6891], ["O", 0.1621, 0.8268, 0.9634], ["O", 0.4964, 0.5262, 0.641], ["O", 0.3548, 0.6706, 0.6412], ["Lu", 0.0564, 0.5294, 0.7417], ["O", 0.8239, 0.1781, 0.6407], ["Lu", 0.0351, 0.0764, 0.8027], ["O", 0.7039, 0.9706, 0.7669], ["O", 0.8518, 0.1729, 0.9643], ["Lu", 0.3821, 0.0111, 0.732], ["Lu", 0.1445, 0.4892, 0.9359], ["O", 0.6236, 0.1048, 0.8244], ["Lu", 0.3285, 0.9136, 0.93], ["O", 0.9339, 0.7964, 0.857], ["Lu", 0.9702, 0.8045, 0.9403], ["Lu", 0.8722, 0.0285, 0.7336], ["Lu", 0.9702, 0.7851, 0.7361], ["Lu", 0.1886, 0.6718, 0.6742], ["O", 0.2958, 0.8639, 0.6977], ["O", 0.2586, 0.4482, 0.846], ["O", 0.2376, 0.8179, 0.8496], ["Lu", 0.8483, 0.8706, 0.672], ["O", 0.9938, 0.617, 0.7034], ["O", 0.0741, 0.2329, 0.717], ["O", 0.6559, 0.8447, 0.9647], ["O", 0.7754, 0.5779, 0.7485], ["O", 0.9975, 0.9735, 0.7601], ["Lu", 0.5349, 0.3513, 0.9384], ["Lu", 0.691, 0.5282, 0.7919], ["O", 0.0165, 0.003, 0.6417], ["O", 0.3317, 0.1769, 0.6409], ["Lu", 0.8304, 0.5073, 0.6676], ["O", 0.7024, 0.913, 0.8406], ["O", 0.6826, 0.889, 0.9097], ["Lu", 0.69, 0.1576, 0.7777], ["O", 0.0037, 0.5038, 0.9634], ["O", 0.3315, 0.6501, 0.9641], ["O", 0.6587, 0.402, 0.8749], ["O", 0.505, 0.5097, 0.9619], ["Lu", 0.7072, 0.3577, 0.7293], ["O", 0.4989, 0.4316, 0.8191], ["Lu", 0.5824, 0.1816, 0.8689], ["O", 0.8, 0.7691, 0.8053], ["O", 0.0374, 0.9174, 0.6973], ["O", 0.6467, 0.8138, 0.6403], ["Lu", 0.1735, 0.1775, 0.9337]]}, "definitions": "The barrier for holes is the channel's valence edge less the insulator's, and that for electrons is the insulator's conduction edge less the channel's. By our own rule, the glass's valence edge passes over one filled level for every 20 anions, which in oxides usually puts it 0.2 to 0.7 eV under the highest, and with nitrogen can put it further. Its conduction edge passes over up to as many empty levels that are spread over fewer than ten atoms.", "run_times": ["r²SCAN and HSE06 on the channel's crystal (8 atoms): 8 s on 16 vCPUs (Intel Xeon).", "melt, quench and vibrations of the glass with PET-MAD, 6 runs (102 atoms): 2,100 to 2,197 s each on 4 vCPUs (AMD EPYC).", "r²SCAN relaxation of the glass in the DFT code, 6 runs (102 atoms): 210 to 1,377 s each on 16 vCPUs (AMD EPYC, Intel Xeon).", "levels of the glass in the DFT code, once with HSE06 and twice with dielectric-dependent PBE0, 6 runs (102 atoms): 785 to 1,165 s each on 16 vCPUs (AMD EPYC, Intel Xeon).", "melt and quench of the insulator on the channel with PET-MAD, 10 runs (277 atoms): 814 to 1,359 s each on 16 vCPUs (AMD EPYC, Intel Xeon).", "r²SCAN relaxation of the stack in the DFT code, 10 runs (373 atoms): 285 to 1,320 s each on 16 vCPUs (Intel Xeon)."]}